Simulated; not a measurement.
{"formula": "CaHg(SO4)2", "space_group": "P-3m1", "property": "relaxed structure and formation energy", "method": {"name": "r²SCAN", "program": "dft", "known_error": "On oxides and halides in our tests, it missed measured formation enthalpies by 0.07 eV per atom and volumes by 1% on average. Its competing phases and elements may have used any of our builds. Put on one zero, their energies agreed within 0.13 meV per atom in nine of ten, but about one magnetic run in fifty ended in another state."}, "notes": ["A learned potential took the relaxation's first steps, and DFT finished it. No distortion of lower symmetry was looked for, except any that an order of spins or orbitals brings, so the crystal may be unstable against one.", "The values with spin–orbit coupling rest on a further run, with no atom moved. All the others leave it out.", "The hull is built from a list of measured and predicted phases of these elements, in the same method. Most of those were relaxed by a learned potential and then loosely by DFT, which in a few left the potential's cell as it was.", "A label such as O1 counts that element's sites, in the structure's order.", "Our list of phases has no other structure of this formula, so none was compared.", "The gap in r²SCAN is typically 20 to 30% too narrow, by our tests."], "structure": {"cell": {"a": 5.192, "c": 7.222}, "sites": [["Ca", "1a", 0, 0, 0], ["Hg", "1b", 0, 0, 0.5], ["S", "2d", "1/3", "2/3", 0.1958], ["O", "2d", "1/3", "2/3", 0.9932], ["O", "6i", 0.1769, 0.8231, 0.262]], "relaxed_in": "r²SCAN", "before_relaxation": {"source": "a calculated one from the Alexandria database", "space_group": "P-3m1", "cell": {"a": 5.252, "c": 7.347}, "sites": [["Ca", "1a", 0, 0, 0], ["Hg", "1b", 0, 0, 0.5], ["S", "2d", "1/3", "2/3", 0.1972], ["O", "2d", "1/3", "2/3", 0.9967], ["O", "6i", 0.1772, 0.8228, 0.2616]]}}, "values": {"formation_energy_eV_per_atom": -1.682, "energy_above_hull_meV_per_atom": 81, "cohesive_energy_eV_per_atom": 4.28, "band_gap_eV": 2.96, "gap_is_direct": false, "least_direct_gap_eV": 3.06, "density_g_per_cm3": 4.26, "volume_Å3_per_atom": 14.05, "magnetic_order": "none", "formation_energy_with_spin_orbit_eV_per_atom": -1.677, "band_gap_with_spin_orbit_eV": 2.93, "least_direct_gap_with_spin_orbit_eV": 3.07, "dimensions_of_bonding": 3, "is_polar": false, "nearest_neighbours_Å": {"S–O": 1.46, "Hg–O": 2.34, "Ca–O": 2.47}, "neighbours": {"Ca": "12 O (6 at 2.47 and 6 at 3.00 Å)", "Hg": "6 O at 2.34 Å", "S": "4 O (1 at 1.46 and 3 at 1.49 Å)", "O1": "1 S at 1.46 Å and 3 Ca at 3.00 Å", "O2": "1 S at 1.49 Å, 1 Hg at 2.34 Å and 1 Ca at 2.47 Å"}, "shortest_distances_of_other_pairs_Å": {"Ca–S": 3.31, "Ca–Hg": 3.61}, "lowest_mixture_of_other_formulas": [{"formula": "CaSO4", "space_group": "Cmcm", "share_of_atoms": 0.5, "formation_energy_eV_per_atom": -2.392, "structure_is_from": "the Materials Project"}, {"formula": "HgSO4", "space_group": "Pmn2_1", "share_of_atoms": 0.5, "formation_energy_eV_per_atom": -1.135, "structure_is_from": "the Materials Project"}], "energy_above_that_mixture_meV_per_atom": 81}, "notes_on_the_results": {"notes": ["Through its 12 O, Ca shares faces with 2 Hg, and edges with 6 Ca and 6 S. Through its 6 O, Hg shares faces with 2 Ca, and corners with 6 S. Through its 4 O, S shares edges with 3 Ca, and corners with 3 Hg.", "The formation energy is relative to fcc Ca, solid Hg, orthorhombic S₈ and O₂ molecules.", "No moments survive from a start with parallel spins.", "The band gap is indirect, from A to Γ. The least direct gap lies at Γ."]}, "run_times": {"relaxation_and_ground_state": ["The learned potential PET-MAD, first guess at the structure, which DFT may not use (12 atoms): 15 s on 4 vCPUs (AMD EPYC).", "r²SCAN single point, 3 runs (12 atoms): from 4 s (36 k-points) to 9 s (245 k-points) on 4 vCPUs (Intel Xeon), summing to 22 s.", "r²SCAN relaxation (12 atoms, 72 k-points, 6 steps): 10 s on 4 vCPUs (Intel Xeon).", "r²SCAN single point with band energies, 2 runs (12 atoms, 72 k-points): 6 s (bands at 8 k-points) and 10 s (bands at 61 k-points) on 4 vCPUs (Intel Xeon).", "r²SCAN+SOC single point with band energies (12 atoms, 36 k-points, bands at 9 k-points): 12 s on 4 vCPUs (Intel Xeon).", "Together these used 5.0 vCPU-minutes."]}}